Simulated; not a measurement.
{"formula": "La5In", "space_group": "Cmmm", "property": "relaxed structure and formation energy", "method": {"name": "r²SCAN", "program": "dft", "known_error": "On alloys and other crystals with few anions or none in our tests, it missed measured formation enthalpies by 0.05 eV per atom and volumes by 1.5% on average. Its competing phases and elements may have used any of our builds. Put on one zero, their energies agreed within 0.13 meV per atom in nine of ten, but about one magnetic run in fifty ended in another state."}, "notes": ["The hull is built from a list of measured and predicted phases of these elements, in the same method. Most of those were relaxed by a learned potential and then loosely by DFT, which in a few left the potential's cell as it was.", "The states at the Fermi level are averaged over about 0.1 eV.", "A label such as La1 counts that element's sites, in the structure's order.", "The formation energy is relative to double hcp La and tetragonal In.", "Our list of phases has no other structure of this formula, so none was compared."], "structure": {"cell": {"a": 5.029, "b": 16.082, "c": 5.066}, "sites": [["La", "2a", 0, 0, 0], ["La", "4i", 0, 0.3445, 0], ["La", "4j", 0, 0.167, 0.5], ["In", "2c", 0.5, 0, 0.5]], "relaxed_in": "r²SCAN", "before_relaxation": {"source": "a calculated one from the Alexandria database", "space_group": "Cmmm", "cell": {"a": 5.021, "b": 15.781, "c": 5.126}, "sites": [["La", "2a", 0, 0, 0], ["La", "4i", 0, 0.341, 0], ["La", "4j", 0, 0.1659, 0.5], ["In", "2c", 0.5, 0, 0.5]]}}, "values": {"formation_energy_eV_per_atom": -0.222, "energy_above_hull_meV_per_atom": 39, "cohesive_energy_eV_per_atom": 3.9, "band_gap_eV": 0.0, "states_at_fermi_level_per_eV_per_atom": 1.11, "unenhanced_sommerfeld_coefficient_mJ_per_K2_per_mol_of_atoms": 2.62, "density_g_per_cm3": 6.56, "volume_Å3_per_atom": 34.14, "magnetic_order": "none", "list_of_orders": [{"order": "parallel spins", "energy_meV_per_magnetic_atom": -0.4}, {"order": "no moments", "energy_meV_per_magnetic_atom": 0}], "dimensions_of_bonding": 3, "is_polar": false, "nearest_neighbours_Å": {"La–La": 3.55, "La–In": 3.56}, "neighbours": {"La1": "8 La (4 at 3.55 and 4 at 3.69 Å) and 4 In at 3.57 Å [cuboctahedron]", "La2": "10 La at 3.55 to 3.94 Å and 2 In at 3.56 Å [cuboctahedron]", "La3": "10 La at 3.57 to 3.82 Å and 2 In at 3.68 Å [cuboctahedron]", "In": "12 La (4 at 3.56, 4 at 3.57 and 4 at 3.68 Å) [cuboctahedron]"}, "lowest_mixture_of_other_formulas": [{"formula": "La3In", "space_group": "P6_3/mmc", "share_of_atoms": 0.667, "formation_energy_eV_per_atom": -0.392, "structure_is_by_analogy": true}, {"formula": "La", "share_of_atoms": 0.333}], "energy_above_that_mixture_meV_per_atom": 39}, "notes_on_the_results": {"notes": ["DFT reaches this structure both by itself and after a learned potential has taken the relaxation's first steps. No distortion of lower symmetry was looked for, except any that an order of spins or orbitals brings, so the crystal may be unstable against one.", "The La₃In in the mixture lies 6 meV per atom below a measured form, which is in space group Pm-3m (COD 1538828).", "This is the lowest state found from seven collinear starts. The list's distances and energies, per La, are from rougher runs with fewer k-points, on the structure relaxed from parallel spins. With the two compared states relaxed and with the full k-points, the lowest of them loses its moments."]}, "run_times": {"relaxation_and_ground_state": ["The learned potential PET-MAD, first guess at the structure, which DFT may not use (6 atoms): 14 s on 4 vCPUs (AMD EPYC).", "r²SCAN single point, 18 runs (6 atoms): from 9 s (200 k-points, light settings) to 74 s (400 k-points, spin-polarised) on 4 vCPUs (AMD EPYC), summing to 11 min.", "r²SCAN single point, 3 runs (12 atoms, 100 k-points, spin-polarised, light settings): 10 to 15 s each on 16 vCPUs (AMD EPYC), summing to 38 s.", "r²SCAN relaxation (6 atoms, 216 k-points, 6 steps): 12 s on 16 vCPUs (AMD EPYC).", "r²SCAN relaxation (6 atoms, 72 k-points, 6 steps): 16 s on 4 vCPUs (AMD EPYC).", "r²SCAN single point with band energies (6 atoms, 216 k-points, bands at 186 k-points): 8 s on 16 vCPUs (AMD EPYC).", "Together these used 62 vCPU-minutes."]}}